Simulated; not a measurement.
{"formula": "Rb2NaWF6", "space_group": "Fm-3m", "property": "magnetic ordering temperature, exchange couplings and magnons", "method": {"name": "r²SCAN+U (U = 3 eV on W) fit to collinear orders' energies, with a classical Monte Carlo", "program": "The DFT code and UppASD 6.0.2", "known_error": "On oxides and fluorides with a U it was mostly too low, and came within a quarter of the measured ordering temperature for 7 of 9 in our first test but only 1 of 11 in a second, where it gave 0.1 to 2 times the measured one, and it was far too high for a ferromagnetic iodide."}, "notes": ["These values belong to the calculated collinear order, which may well not be the real one, and another order would have others.", "The couplings are from the energies of collinear orders, with the relaxed crystal held. 10 runs were made, in cells of up to 40 atoms. The k-meshes have 16 to 36 points.", "The model leaves out anisotropy, which can hold a collinear order against a small gain.", "The Curie–Weiss temperature is much rougher than an ordering temperature, and can have the wrong sign where couplings compete.", "A coupling's neighbours are the number of such pairs that an atom of its first site has, on average.", "With the same couplings, quantum spins S would have mean-field and Curie–Weiss temperatures (S + 1)/S times as large as these classical ones.", "With a U the couplings and magnons may still be too strong. Classical spins order too low, which can hide that in the temperature.", "The values leave out spin–orbit coupling.", "The remaining notes are on the crystal's structure and ground state.", "The gap in r²SCAN+U may be too narrow, but a U on Mo or W can also open a gap in a crystal that is really a metal.", "The magnetic orders were compared without spin–orbit coupling, which is strong on W, and can change which is lowest.", "r²SCAN+U can choose the wrong magnetic order, or give one to a crystal that really has none."], "caution": "Some of these results are doubtful; see the notes after them.", "structure": {"cell": {"a": 8.632}, "sites": [["Rb", "8c", 0.25, 0.25, 0.25], ["Na", "4a", 0, 0, 0], ["W", "4b", 0.5, 0.5, 0.5], ["F", "24e", 0.2598, 0, 0]], "relaxed_in": "r²SCAN+U (U = 3 eV on W)", "starting_structure": "a calculated one from the Alexandria database"}, "values": {"curie_temperature_K": null, "mean_field_temperature_K": null, "curie_weiss_temperature_K": -1.2, "model_keeps_the_order": false, "magnon_bandwidth_meV": null, "mean_spins_with_what_they_induce_μB": {"W": 3.0}, "chief_couplings": [{"pair": "W–W", "distance_Å": 6.1, "neighbours": 12, "J_meV": -0.03}, {"pair": "W–W", "distance_Å": 8.63, "neighbours": 6, "J_meV": 0.0}]}, "ground_state": {"method": "r²SCAN+U", "program": "dft", "energy_above_hull_meV_per_atom": 0, "magnetic_order": "ferromagnetic", "kind_of_order_is_decided_in_this_method": false}, "notes_on_the_results": {"notes": ["They are fitted to E = −Σ J e·e over pairs of unit vectors, so a positive J favours parallel spins. There are 2 couplings, out to 8.6 Å, which take in those of longer bonds. The fit misses the energies by 0.00 meV per spin, where those energies span 0.21 meV per spin. One of the orders lies 0.21 meV per spin below the calculated order.", "All of one atom's couplings add up to: W −0.32 meV.", "Cooled in UppASD, the model ends in a spiral or canted state, 0.21 meV per spin below this order. In that state the W–W pairs at 6.10 Å that are parallel in this order have a mean cosine of −0.33, and the W–W pairs at 8.63 Å that are parallel in this order have a mean cosine of +0.33.", "In a classical Monte Carlo (UppASD) the cooled state orders at 0.14 K, against 0.41 K in mean field. Since that state isn't the collinear order that was calculated, neither of its temperatures is given as a value.", "The remaining notes are on the crystal's structure and ground state.", "The lowest calculated mixture of competing phases rests on the fitted energy of W, with which that metal's compounds are usually off by 0.1 eV for each of its atoms, and seldom by over 0.3. Alloys and other metal-rich compounds of W are left out in r²SCAN+U, and one of them might lower the mixture.", "The magnetic order is undecided, since the lowest states are too close to rank with confidence.", "The gap depends on the order: in r²SCAN+U and on the same k-points, another state, with opposed spins and no net moment, has a gap that is 0.18 eV wider."]}, "run_times": {"this_property": ["r²SCAN+U single point, 6 runs (spin-polarised): from 14 s (20 atoms, 32 k-points) to 26 s (40 atoms, 16 k-points) on 4 vCPUs (Intel Xeon), summing to 1.9 min.", "r²SCAN+U single point, 4 runs (40 atoms, spin-polarised): from 9 s (18 k-points) to 26 s (16 k-points) on 16 vCPUs, summing to 68 s.", "UppASD, classical Heisenberg Monte Carlo temperature scan with the model's ground state (1 spin and 9 couplings per cell, supercells of some thousands of spins): 16 s on 16 vCPUs (Intel Xeon).", "Together these used 30 vCPU-minutes."]}}